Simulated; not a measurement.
{"series": "Core levels after adsorption of the compounds M(NMe2)4 on bare Mo(110)", "what_changes": "the central atom M", "about": "These values are gathered from the members' own records, and the series may have further members that aren't given here. A pair of members is compared in the methods that have both. The methods disagree on it if two put it in opposite orders, each by more than any stated margin, and it's otherwise too close to tell if one is within that margin. Signs are counted likewise. A percentage is null where the mean size is within the margin. Agreement between methods doesn't show that they're right.", "quantities": [{"quantity": "shift of the named atom's line from the free molecule's, in eV", "methods_and_checks": ["Plane-wave PAW DFT in VASP 6.6.1, as the difference of total energies with and without a core hole, corrected on a surface for the hole's periodic images. Each functional takes the same structure, which r²SCAN+rVV10 in our DFT code relaxed, mostly from a learned potential's proposal. Each element's binding energies are tied to one measured line, so the functionals' agreement on their size shows little, and it's their changes between members that test them. The runs have a frozen core, and on our test molecules r²SCAN's 2p shifts of Al, Si, P and S were on average 6 to 7% larger than all-electron PySCF's, by up to 0.6 eV, and some metals' were off by as large a share or more. A small shift whose initial- and final-state parts nearly cancel can be off by a larger one. A member with unlike atoms of an element gives the sort that its note names. Unless the quantity names an element, that atom can be of another element from one member to the next, as the one that binds comes first. Outside metals each face has its own zero, its vacuum level, so a change of binding energy between faces includes that of their potentials, and spectra wouldn't show it as it stands. Members can differ in their site and coverage, and their own records have the known errors."], "members": [{"member": "Ti(NMe2)4", "note": "2p3/2 of Ti in Ti(NMe2)4, bonded to 4 N, and to Mo of the surface; counted from free Ti(NMe2)4's Ti bonded to 4 N; its own record has a doubt; its sort is unchecked against measurements. The runs have no spin, and for such a Ti cases with and without spin compare poorly.", "RPBE": -1.19, "PBEsol": -0.83}, {"member": "Zr(NMe2)4", "note": "3d5/2 of Zr in Zr(NMe2)4, bonded to 4 N; counted from free Zr(NMe2)4's Zr bonded to 4 N; its sort is unchecked against measurements", "r²SCAN": -0.77, "RPBE": -0.86, "PBEsol": -0.55}, {"member": "Mo(NMe2)4", "note": "3d5/2 of Mo in Mo(NMe2)4, bonded to 4 N, and to 3 Mo of the surface; counted from free Mo(NMe2)4's Mo bonded to 4 N; its own record has a doubt; its sort is unchecked against measurements", "r²SCAN": -0.61, "RPBE": -0.67, "PBEsol": -0.31}, {"member": "Sn(NMe2)4", "note": "3d5/2 of Sn in Sn(NMe2)4, bonded to 4 N, and to 2 Mo of the surface; counted from free Sn(NMe2)4's Sn bonded to 4 N; its sort is unchecked against measurements", "r²SCAN": -1.35, "RPBE": -1.45, "PBEsol": -1.21}, {"member": "Hf(NMe2)4", "note": "4f7/2 of Hf in Hf(NMe2)4, bonded to 4 N, and to Mo of the surface; counted from free Hf(NMe2)4's Hf bonded to 4 N; its sort is unchecked against measurements", "r²SCAN": -0.45, "RPBE": -0.55, "PBEsol": -0.28}]}, {"quantity": "N 1s binding energy from the Fermi level, in eV", "methods_and_checks": ["Plane-wave PAW DFT in VASP 6.6.1, as the difference of total energies with and without a core hole, corrected on a surface for the hole's periodic images. Each functional takes the same structure, which r²SCAN+rVV10 in our DFT code relaxed, mostly from a learned potential's proposal. Each element's binding energies are tied to one measured line, so the functionals' agreement on their size shows little, and it's their changes between members that test them. The runs have a frozen core, and on our test molecules r²SCAN's 2p shifts of Al, Si, P and S were on average 6 to 7% larger than all-electron PySCF's, by up to 0.6 eV, and some metals' were off by as large a share or more. A small shift whose initial- and final-state parts nearly cancel can be off by a larger one. A member with unlike atoms of an element gives the sort that its note names. Unless the quantity names an element, that atom can be of another element from one member to the next, as the one that binds comes first. Outside metals each face has its own zero, its vacuum level, so a change of binding energy between faces includes that of their potentials, and spectra wouldn't show it as it stands. Members can differ in their site and coverage, and their own records have the known errors."], "members": [{"member": "Ti(NMe2)4", "note": "1s of N in Ti(NMe2)4, bonded to 2 C and Ti, and to Mo of the surface; its sort is unchecked against measurements", "r²SCAN": 398.64, "RPBE": 398.64, "PBEsol": 398.79}, {"member": "Zr(NMe2)4", "note": "1s of N in Zr(NMe2)4, bonded to 2 C and Zr, and to Mo of the surface; its sort is unchecked against measurements", "r²SCAN": 398.65, "RPBE": 398.65, "PBEsol": 398.78}, {"member": "Mo(NMe2)4", "note": "1s of N in Mo(NMe2)4, bonded to 2 C and Mo, and to Mo of the surface; its own record has a doubt; its sort is unchecked against measurements", "r²SCAN": 398.47, "RPBE": 398.5, "PBEsol": 398.67}, {"member": "Sn(NMe2)4", "note": "1s of N in Sn(NMe2)4, bonded to 2 C and Sn, and to Mo of the surface; its sort is unchecked against measurements", "r²SCAN": 398.04, "RPBE": 398.07, "PBEsol": 398.22}, {"member": "Hf(NMe2)4", "note": "1s of N in Hf(NMe2)4, bonded to 2 C and Hf, and to Mo of the surface; its sort is unchecked against measurements", "r²SCAN": 398.73, "RPBE": 398.73, "PBEsol": 398.86}], "agreement": {"margin": 0.1, "all methods": {"on_each_member's_sign": {"agree": 5, "disagree": 0}, "on_each_pair's_order": {"agree": 7, "disagree": 0, "too_close_to_tell": 3}}, "RPBE against r²SCAN": {"on_each_member's_sign": {"agree": 5, "disagree": 0}, "on_each_pair's_order": {"agree": 7, "disagree": 0, "too_close_to_tell": 3}, "mean_difference": 0.012, "mean_absolute_difference_as_percent_of_the_mean_size": 0.0, "mean_absolute_difference_in_changes_between_members_as_percent_of_their_mean_size": 5.8}, "PBEsol against r²SCAN": {"on_each_member's_sign": {"agree": 5, "disagree": 0}, "on_each_pair's_order": {"agree": 7, "disagree": 0, "too_close_to_tell": 3}, "mean_difference": 0.158, "mean_absolute_difference_as_percent_of_the_mean_size": 0.0, "mean_absolute_difference_in_changes_between_members_as_percent_of_their_mean_size": 12.2}}}, {"quantity": "C 1s binding energy from the Fermi level, in eV", "methods_and_checks": ["Plane-wave PAW DFT in VASP 6.6.1, as the difference of total energies with and without a core hole, corrected on a surface for the hole's periodic images. Each functional takes the same structure, which r²SCAN+rVV10 in our DFT code relaxed, mostly from a learned potential's proposal. Each element's binding energies are tied to one measured line, so the functionals' agreement on their size shows little, and it's their changes between members that test them. The runs have a frozen core, and on our test molecules r²SCAN's 2p shifts of Al, Si, P and S were on average 6 to 7% larger than all-electron PySCF's, by up to 0.6 eV, and some metals' were off by as large a share or more. A small shift whose initial- and final-state parts nearly cancel can be off by a larger one. A member with unlike atoms of an element gives the sort that its note names. Unless the quantity names an element, that atom can be of another element from one member to the next, as the one that binds comes first. Outside metals each face has its own zero, its vacuum level, so a change of binding energy between faces includes that of their potentials, and spectra wouldn't show it as it stands. Members can differ in their site and coverage, and their own records have the known errors."], "members": [{"member": "Ti(NMe2)4", "note": "1s of C in Ti(NMe2)4, bonded to 3 H and N; its own record has a doubt; its sort is unchecked against measurements. With a hole in every cell the work function is under 2 eV, so the species probably draws too many electrons.", "r²SCAN": 286.29, "RPBE": 286.18, "PBEsol": 286.18}, {"member": "Zr(NMe2)4", "note": "1s of C in Zr(NMe2)4, bonded to 3 H and N; its sort is unchecked against measurements", "r²SCAN": 285.65, "RPBE": 285.56, "PBEsol": 285.52}, {"member": "Mo(NMe2)4", "note": "1s of C in Mo(NMe2)4, bonded to 3 H and N; the mean of 7 at 285.37 and 1 at 286.44 in r²SCAN; its own record has a doubt; its sort is unchecked against measurements. With a hole in every cell the work function is under 2 eV, so the species probably draws too many electrons.", "r²SCAN": 285.5, "RPBE": 285.43, "PBEsol": 285.41}, {"member": "Sn(NMe2)4", "note": "1s of C in Sn(NMe2)4, bonded to 3 H and N; the mean of 4 at 285.64 and 4 at 285.32 in r²SCAN; its own record has a doubt; its sort is unchecked against measurements. With a hole in every cell the work function is under 2 eV, so the species probably draws too many electrons.", "r²SCAN": 285.48, "RPBE": 285.44, "PBEsol": 285.4}, {"member": "Hf(NMe2)4", "note": "1s of C in Hf(NMe2)4, bonded to 3 H and N; its own record has a doubt; its sort is unchecked against measurements. With a hole in every cell the work function is under 2 eV, so the species probably draws too many electrons.", "r²SCAN": 286.59, "RPBE": 286.46, "PBEsol": 286.43}], "agreement": {"margin": 0.1, "all methods": {"on_each_member's_sign": {"agree": 5, "disagree": 0}, "on_each_pair's_order": {"agree": 9, "disagree": 0, "too_close_to_tell": 1}}, "RPBE against r²SCAN": {"on_each_member's_sign": {"agree": 5, "disagree": 0}, "on_each_pair's_order": {"agree": 9, "disagree": 0, "too_close_to_tell": 1}, "mean_difference": -0.088, "mean_absolute_difference_as_percent_of_the_mean_size": 0.0, "mean_absolute_difference_in_changes_between_members_as_percent_of_their_mean_size": 7.3}, "PBEsol against r²SCAN": {"on_each_member's_sign": {"agree": 5, "disagree": 0}, "on_each_pair's_order": {"agree": 9, "disagree": 0, "too_close_to_tell": 1}, "mean_difference": -0.114, "mean_absolute_difference_as_percent_of_the_mean_size": 0.0, "mean_absolute_difference_in_changes_between_members_as_percent_of_their_mean_size": 6.6}}}, {"quantity": "shift from the substrate's own line, of a surface atom that the species has changed, in eV", "methods_and_checks": ["Plane-wave PAW DFT in VASP 6.6.1, as the difference of total energies with and without a core hole, corrected on a surface for the hole's periodic images. Each functional takes the same structure, which r²SCAN+rVV10 in our DFT code relaxed, mostly from a learned potential's proposal. Each element's binding energies are tied to one measured line, so the functionals' agreement on their size shows little, and it's their changes between members that test them. The runs have a frozen core, and on our test molecules r²SCAN's 2p shifts of Al, Si, P and S were on average 6 to 7% larger than all-electron PySCF's, by up to 0.6 eV, and some metals' were off by as large a share or more. A small shift whose initial- and final-state parts nearly cancel can be off by a larger one. A member with unlike atoms of an element gives the sort that its note names. Unless the quantity names an element, that atom can be of another element from one member to the next, as the one that binds comes first. Outside metals each face has its own zero, its vacuum level, so a change of binding energy between faces includes that of their potentials, and spectra wouldn't show it as it stands. Members can differ in their site and coverage, and their own records have the known errors."], "members": [{"member": "Ti(NMe2)4", "note": "3d5/2 of surface Mo bonded to 10 Mo, and to N and Ti of the species; its sort is unchecked against measurements", "r²SCAN": -0.16, "RPBE": -0.18, "PBEsol": -0.18}, {"member": "Zr(NMe2)4", "note": "3d5/2 of surface Mo bonded to 10 Mo, and to N of the species; its sort is unchecked against measurements", "r²SCAN": -0.08, "RPBE": -0.09, "PBEsol": -0.09}, {"member": "Mo(NMe2)4", "note": "3d5/2 of surface Mo bonded to 10 Mo, and to N and Mo of the species; its own record has a doubt; its sort is unchecked against measurements", "r²SCAN": -0.05, "RPBE": -0.07, "PBEsol": -0.07}, {"member": "Sn(NMe2)4", "note": "3d5/2 of surface Mo bonded to 10 Mo, and to N and Sn of the species; its sort is unchecked against measurements", "r²SCAN": -0.04, "RPBE": -0.06, "PBEsol": -0.05}, {"member": "Hf(NMe2)4", "note": "3d5/2 of surface Mo bonded to 10 Mo, and to N and Hf of the species; its sort is unchecked against measurements", "r²SCAN": -0.18, "RPBE": -0.2, "PBEsol": -0.19}], "agreement": {"margin": 0.1, "all methods": {"on_each_member's_sign": {"agree": 2, "disagree": 0, "too_close_to_tell": 3}, "on_each_pair's_order": {"agree": 4, "disagree": 0, "too_close_to_tell": 6}}, "RPBE against r²SCAN": {"on_each_member's_sign": {"agree": 2, "disagree": 0, "too_close_to_tell": 3}, "on_each_pair's_order": {"agree": 4, "disagree": 0, "too_close_to_tell": 6}, "mean_difference": -0.018, "mean_absolute_difference_as_percent_of_the_mean_size": 17.6, "mean_absolute_difference_in_changes_between_members_as_percent_of_their_mean_size": null}, "PBEsol against r²SCAN": {"on_each_member's_sign": {"agree": 2, "disagree": 0, "too_close_to_tell": 3}, "on_each_pair's_order": {"agree": 4, "disagree": 0, "too_close_to_tell": 6}, "mean_difference": -0.014, "mean_absolute_difference_as_percent_of_the_mean_size": 13.7, "mean_absolute_difference_in_changes_between_members_as_percent_of_their_mean_size": null}}}]}